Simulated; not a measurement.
{"formula": "In2SiS3", "space_group": "P-1", "property": "one free layer's structure and bands, and the energy to peel it off the crystal", "method": {"name": "r²SCAN+rVV10, with HSE06 for the gap that is marked so", "program": "dft", "known_error": "In our tests its exfoliation energies lay within the wide scatter of measurements for three crystals and 35% under the one measurement for a fourth, the gaps of 11 monolayers were on average a fifth narrower than tunnelling spectra give on a substrate (which itself narrows them), and the ionisation energies of three dichalcogenides were within 0.15 eV of the usual values on a substrate, so that with the narrow gaps their affinities came out 0.4 to 0.6 eV too large, while wide-gap BN's ionisation energy was 1.5 eV too small. Those tests were all without HSE06."}, "notes": ["Here k is in the reciprocal vectors of the layer's cell.", "The layer's values leave out spin–orbit coupling.", "The shortest contact between the crystal's layers is S–S.", "The layer was relaxed with about 14 Å of vacuum between its images, keeping its symmetry, and wasn't tested for distortions or unstable vibrations. Its cell is converged to about 0.3% by its stress, with any steps made between relaxations in fixed cells.", "The space group and the ground state are the bulk crystal's, as are the sizes of the errors in the later notes, though their warnings about the method hold for the layer too.", "The remaining notes are on the crystal's structure and ground state.", "The gap in r²SCAN+rVV10 is typically 20 to 30% too narrow, by our tests."], "caution": "Some of these results are doubtful; see the notes after them.", "values": {"exfoliation_energy_meV_per_Å2": 21.5, "exfoliation_energy_meV_per_atom": 92, "layer_band_gap_eV": 2.5, "layer_gap_is_direct": null, "layer_least_direct_gap_eV": 2.52, "layer_least_direct_gap_at": "Γ", "layer_band_gap_hse06_eV": 2.88, "layer_ionisation_energy_eV": 5.4, "layer_electron_affinity_eV": 2.89, "layer_magnetic_order": "none", "layer_thickness_between_outermost_nuclei_Å": 4.14, "layer_strain_when_freed_percent": {"least": -1.5, "greatest": 2.6}, "layer_spacing_in_the_crystal_Å": 5.86, "shortest_contact_between_layers_Å": 3.37}, "structure": {"free_layer": {"layer_group_in_its_standard_setting": "p-1", "cell": {"a": 6.308, "b": 8.267, "gamma": 96.04}, "columns": ["element", "x", "y", "height_Å"], "atoms": [["In", 0.4256, 0.0761, -2.07], ["In", 0.7367, 0.5051, -1.413], ["In", 0.2633, 0.4949, 1.413], ["In", 0.5745, 0.9239, 2.07], ["Si", 0.9404, 0.1597, -0.225], ["Si", 0.0596, 0.8403, 0.225], ["S", 0.926, 0.9474, -1.52], ["S", 0.1379, 0.3491, -1.082], ["S", 0.3646, 0.7802, -0.263], ["S", 0.6354, 0.2198, 0.263], ["S", 0.8621, 0.6509, 1.082], ["S", 0.074, 0.0526, 1.52]], "relaxed_in": "r²SCAN+rVV10"}, "bulk_crystal": {"cell": {"a": 6.272, "b": 6.607, "c": 8.201, "alpha": 113.68, "beta": 93.75, "gamma": 101.52}, "sites": [["In", "2i", -0.0137, 0.1159, 0.3459], ["In", "2i", 0.2857, 0.738, 0.097], ["Si", "2i", 0.4506, 0.5716, 0.6821], ["S", "2i", 0.1219, 0.517, 0.724], ["S", "2i", 0.3246, 0.2708, 0.0784], ["S", "2i", 0.4984, 0.7499, 0.5097]], "relaxed_in": "r²SCAN+rVV10", "starting_structure": "a calculated one from the Alexandria database"}}, "ground_state": {"method": "r²SCAN+rVV10", "program": "dft", "energy_above_hull_meV_per_atom": 90, "magnetic_order": "none"}, "notes_on_the_results": {"notes": ["The layer's gap comes out indirect, with its valence top at Γ and its conduction bottom at a point near k = (0.31, −0.2), but by under 0.1 eV, too little for the method to settle.", "In HSE06, by the DFT code, at the same positions and without spin–orbit coupling, the layer's gap is 2.88 eV, direct or nearly so. The crystal's gap in HSE06 is 1.80 eV.", "The remaining notes are on the crystal's structure and ground state.", "Another structure of this formula, one built by analogy with a form of Tl₂SiS₃, in space group P-1 too but with its atoms arranged differently, lies 6 meV per atom below the crystal."]}, "run_times": {"this_property": ["r²SCAN+rVV10 single point, 10 runs (12 atoms, 60 k-points): 5 to 14 s each on 16 vCPUs, summing to 73 s.", "r²SCAN+rVV10 single point, 2 runs (12 atoms, 12 k-points, cell with vacuum): 17 to 21 s each on 4 vCPUs (AMD EPYC).", "r²SCAN+rVV10 relaxation in a fixed cell, 6 runs (12 atoms, 12 k-points, cell with vacuum): from 11 s (5 steps) to 12 s (6 steps) on 16 vCPUs (AMD EPYC), summing to 70 s.", "r²SCAN+rVV10 single point with band energies, 2 runs (12 atoms, 12 k-points, cell with vacuum): 13 s (bands at 29 k-points) and 32 s (bands at 73 k-points) on 16 vCPUs (AMD EPYC).", "HSE06 single point with band energies, 2 runs (12 atoms): 17 s (9 k-points, bands at 2 k-points, cell with vacuum) and 17 s (60 k-points, bands at 7 k-points) on 32 vCPUs (AMD EPYC).", "Together these used 71 vCPU-minutes."]}}